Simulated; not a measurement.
{"formula": "KYB12", "space_group": "Fm-3m", "property": "orbital make-up of the electronic states", "method": {"name": "r²SCAN, with Löwdin's projections of the states", "program": "our DFT code", "known_error": "In our tests on 61 crystals, our DFT code and VASP agreed within 0.05 eV on a centre and 1 point on a share nine times in ten, but another choice of orbitals often changes a share by 10 to 60% of itself, and typically moves a centre by 0.1 eV, or by 0.3 for an early metal's d and 0.7 for a metal's p."}, "notes": ["Our DFT code projects the states on free atoms' orbitals, made orthogonal by Löwdin's method, and our own script averages over energy, so counts and shares are approximate.", "A shell's centre is the mean energy of the middle 80% of its filled states, over all its element's atoms, and its marks are the means around their 10% and 90% points. Its count includes its share of the bonds, so a formally empty shell has one too.", "Energies are from the Fermi level, and states are counted down to −17 eV. A shell may have gaps between its marks, so its centre is a mean and needn't be a level. Weight in a distant band can pull a mark far out, and the centre too.", "Densities of states are of both spins, and are converged to about 5%, except beside narrow peaks and in dips. Those at the Fermi level are averaged over about 0.1 eV, so beside a steep edge they take in its tail.", "The empty d shell of K isn't projected on, though those of Ca, Sr and Ba are. So the other atoms' figures take in part of that weight, and can read up to about a fifth higher than they would beside one of those three.", "The rest of the states lies in shells that aren't named, such as most elements' outer s, or in no orbital, as between the atoms. Most metals' empty p shells aren't projected on, so their neighbours' counts and shares take in part of that weight.", "The d shell of Y is wide enough to take in part of the neighbours' states, so its weight in the filled states and at the Fermi level can be too high."], "caution": "The crystal's structure or ground state is in some doubt; see the notes after the results.", "structure": {"cell": {"a": 8.295}, "sites": [["K", "4a", 0, 0, 0], ["Y", "4b", 0.5, 0.5, 0.5], ["B", "48g", 0.1011, 0.25, 0.25]], "relaxed_in": "r²SCAN", "starting_structure": "a calculated one from the Alexandria database"}, "values": {"filled_shells": {"K 3p": {"electrons_per_atom": 6.0, "centre_eV": -13.32, "lower_mark_eV": -13.4, "upper_mark_eV": -12.1}, "Y 4d": {"electrons_per_atom": 1.3, "centre_eV": -4.26, "lower_mark_eV": -9.1, "upper_mark_eV": -1.4}, "B 2p": {"electrons_per_atom": 2.5, "centre_eV": -4.42, "lower_mark_eV": -10.9, "upper_mark_eV": -1.4}}, "states_at_the_fermi_level_per_eV_per_atom": 0.046, "mean_states_per_eV_per_atom_in_ranges_from_the_fermi_level": {"−1.5 to 0 eV": 0.18, "−0.3 to 0 eV": 0.059, "0 to 0.3 eV": 0.036, "0 to 1.5 eV": 0.061}, "shares_at_the_fermi_level_percent": {"B 2p": 76, "Y 4d": 22, "the rest": 2}, "states_at_the_fermi_level_per_eV_per_atom_of_its_element": {"Y 4d": 0.14, "B 2p": 0.041}}, "ground_state": {"method": "r²SCAN", "program": "our DFT code", "energy_above_hull_meV_per_atom": 0, "magnetic_order": "none"}, "notes_on_the_results": {"notes": ["Within 1.5 eV of the Fermi level the density of states, per eV and atom and averaged over about 0.1 eV, is highest (0.49) at the lower end of that range. Within 1.5 eV of the Fermi level it is lowest (0.033) at +0.25 eV.", "The remaining notes are on the crystal's structure and ground state.", "The ground state's bands, in r²SCAN, touch or overlap only slightly, and that functional can close a real gap."]}, "run_times": {"this_property": ["Our DFT code, r²SCAN single point with density of states (14 atoms, 8×8×8 k-mesh, 14×14×14 k-mesh for the density of states): 4 s on 16 vCPUs (AMD EPYC)."]}}